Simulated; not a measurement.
{"title": "A matched pair for the selective deposition of ZrO₂: Zr(NMe₂)₄, with Hacac as the inhibitor, on W(110) and on SiO₂", "precursor": "Zr(NMe₂)₄ [tetrakis(dimethylamido)zirconium]", "inhibitor": "Hacac [acetylacetone (enol)]", "co-reactant": "H₂O [water]", "series": ["Selective deposition: each precursor, after Hacac [acetylacetone (enol)], on two surfaces. The first is bare W(110), and the second is amorphous SiO₂ with 4.1 OH per nm²", "Selective deposition: Zr(NMe₂)₄ [tetrakis(dimethylamido)zirconium], after each inhibitor, on two surfaces. The first is bare W(110), and the second is amorphous SiO₂ with 4.1 OH per nm²"], "method": "Plane-wave PAW DFT, on periodic slabs. Learned potentials quenched any glass and proposed the poses and paths, and r²SCAN+rVV10 refined the lowest, so it gives the structures, bond lengths and charges. The other functionals' energies are single points on those structures, with hybrids only where the slab has a gap. A lower pose or path may exist, and only a few sorts of first reaction were searched. On a layer those were up to three sorts at what is left of the surface, and one attack on the inhibitor.", "known_errors": "Such calculations failed our test of whether they predict a measured selectivity. A kinetic rule, which we fixed beforehand, turned their energies into a call of growth on one surface, on the other, or with no selectivity. It was right for 22 of 50 published cases (44%), where always saying “no selectivity” is right for 25. Of the 25 selective cases it got 6 and had 3 backwards, and it called 9 of the other 25 selective. Where all the functionals agreed it was right for 19 of 38. On 24 further cases it got 11, as does that same guess. This tests the slabs, the energies and that rule together, and says nothing of any one energy's accuracy. The simpler comparisons of rates that are given here weren't tested themselves, and neither they nor the methods' agreement should be read as a forecast of whether or where a film grows. Each surface is one small, ideal patch, which is taken to stay as it is. A rate is that of the most reactive site that was found, however scarce, so a face with few such sites can seem as reactive as one with many. Steps, grain boundaries, dirt, later reactions, the precursor's decomposition in the gas and the growth of nuclei are left out, so a ratio of first steps' rates isn't a film's selectivity. This method's transition states missed our check against measurements: r²SCAN+rVV10 put 18 of 19, mostly of small molecules on silicon and metals, lower against the gas than experiments do, and was off by 0.38 eV on average (76% of their mean size, or 3.7 decades in a rate at 250 °C), and rev-vdW-DF2 by 0.30 eV (59%). A second check judged r²SCAN+rVV10's mean errors by pass marks that we fixed beforehand. Its measurements are mostly of small molecules, and its desorptions mostly of weakly bound ones, near 200 K. The 55 free-energy barriers to desorption from metals were 22% off, mostly too high, which passes, but is no better than guessing one value for all (rev-vdW-DF2 was 30% off, mostly too low, and misses). Without Au and Ag r²SCAN+rVV10's error is 32%, which would miss. The 31 on bare oxides and graphite were 18% off, which passes (rev-vdW-DF2 was 29% off, and misses). The 20 prefactors of desorption were 1.5 decades off, mostly too high, which only just passes, but is no better than guessing one value for all. The 16 free-energy barriers to a first reaction on metals were 26% off, mostly too low, which misses (rev-vdW-DF2 was 26% off, mostly too low, and misses). The 14 free-energy barriers to a layer's decomposition on metals were 51% off, mostly too high, which misses, and is no better than guessing one value for all (rev-vdW-DF2 was 50% off, and misses). The worst was four times too high, in a perfect layer that left its fragments no free site, and 3 more layers gave no value. The 10 chances that a precursor reacts at a collision were 4.2 decades off, too high in 8, which misses, and is no better than guessing one value for all (rev-vdW-DF2 was 4.0 decades off, too high in 8, and misses). About half of those references are our estimates from the dose that saturates a face, whereas the calculation is for its best site. The 12 chances that H₂ or CH₄ reacts at a collision with a metal were 1.6 decades off, too high in 12, which passes (rev-vdW-DF2 was 1.0 decades off, too high in 10, and passes). The 43 full layers' densities were 27% off, which misses. On metals the outcome was right for 42 of 43 molecules that react on heating, and 18 of 27 that leave whole, which misses. Another 5 of its slowest cases hadn't ended. No rate was checked for a precursor of Mo, Ru or Hf, on a native oxide, or for any precursor on a layer. The SiO₂ slab isn't in its lowest form. The values here count from the slab as it was prepared, unless they say otherwise.", "definitions": "Energies are electronic ones, in eV, with no zero-point term. A binding energy, a top and a reaction energy count from the surface and the molecule apart, and are negative where they lie lower. A reaction's top is its highest saddle, or what stands in for one, and its products may lie higher still. Its barrier is that top above the whole molecule's bound state, as it's given. No barrier was searched between that state and the gas or a path's start, so the desorption barrier is taken as the binding's size. A reaction's values are those of the site where its path was followed, and its product may lie lower at another. A table of the fastest reaction's rates takes each method's own fastest at each temperature. But on a layer each reaction's way in from the gas was followed too, and gives the top where it's the harder step. A layer's loss counts from the intact layer, with any co-reactant apart. It's that of one of the better-held molecules, so a weaker one may go sooner, and the last ones later. A method that has no value for it is given r²SCAN+rVV10's in the fates. Those and the uptakes are a freshly dosed layer's, before any co-reactant. A star marks what is bound to the surface, and ·H a molecule or ligand that has taken up a hydrogen.", "rates": {"about": "Rates are by transition-state theory, from each named method's energies on r²SCAN+rVV10's structures, with a value for each temperature. The spread is the range of the methods' logarithms. rev-vdW-DF2 and optB88-vdW are close kin, so their agreement shows little. Gases are ideal, with their translation, rigid rotation, symmetry number and spin. Calculated vibrations are r²SCAN+rVV10's harmonic ones, of the whole molecule and of the surface's light atoms that it engages. A small imaginary one counts as real, and any under 50 cm⁻¹ is raised to that. Estimated vibrations come from a rule of ours, which turns a gas's rigid motions into soft vibrations and is fitted to calculated ones, so their prefactors are only typical ones. On 919 calculated states, most of them outside that fit, it misses the free energy's thermal part by 12% on average (about 13-fold in a rate at 280 °C), and by far more with bulky ligands, so it's shifted to match a like calculated state where there is one. For a bulky precursor that is bonded or reacting on an insulator's layer, that shift instead comes from fits of ours to how tightly its structure is held, made on about 4,000 calculated states. With each face left out in turn, they miss those states' thermal part by 5% on average (about threefold in a rate at 250 °C). They're less sure in the most crowded states, and at a top that is no saddle. On a conductor's layer the same fits are used, and are less sure, since they were made on insulators. They're corrected there by half of their mean miss on the clean face, for that precursor or else for others. Every site is taken to cover 0.2 nm², to match the calculated one, to ignore its neighbours and to trap each molecule that strikes it while it's empty. Desorption follows from that by detailed balance. “At once” marks a constant over kT/h, about 10¹³ s⁻¹, where this theory fails and no spread is given. A reaction's rate is how fast an unreacted site is converted for good, if that were its only reaction. A product can fall back until its by-product leaves, or until a further step uses it up, which is assumed to take a second. Only the time that a site spends unreacted is counted, so a rate can exceed that step's. A reaction with no barrier, whose product lies below the bound molecule, is taken straight from the gas, with no wait as that molecule, so its rate is an upper limit. A layer's group that leaves as a molecule counts as lost only once it's in the gas. An H atom that splits off an arriving molecule on a metal is assumed not to return. The rate includes the wait for a molecule, so it can't exceed the collisions, and methods that all reach that limit may still differ on the barrier. Tunnelling, other conformers and a weakly bound molecule's free gliding are left out, so the spread isn't the whole error. These are single steps on an ideal face, and not rates of growth.", "celsius": [150, 250, 350], "pressures_Pa": {"precursor": 10, "inhibitor": 100, "co-reactant": 100}}, "surfaces": {"W(110)": {"is": "bare W(110)", "work_function_eV": {"r²SCAN+rVV10": 4.99}}, "SiO₂": {"is": "amorphous SiO₂ with 4.1 OH per nm²", "note": "This is one patch of 1.5 nm² of one glass, whose sites differ from each other and from other patches'. It has strained small rings, and hollows about 5 Å deep.", "slab's_band_edges_from_the_vacuum_eV": {"r²SCAN+rVV10": {"highest_filled": -8.15, "lowest_empty": -1.93}, "HSE06-D3(BJ)": {"highest_filled": -9.09, "lowest_empty": -1.75}}}}, "precursor_on_the_clean_surfaces": {"W(110)": {"cell": "1.13 nm², 64 atoms before the gas, 3×3 k-points and 510 eV", "whole_molecule": {"held_by": "3 bonds between its Zr and the face's W and 3 bonds between its N and the face's W", "shortest_distances_Å": {"its Zr to the face's W": 2.99, "its N to the face's W": 2.27}, "its_most_stretched_bond": "Zr–N, by 8%", "bader_charge_of_the_bound_molecule_e": -0.42, "binding_energy_eV": {"r²SCAN+rVV10": -4.17, "rev-vdW-DF2": -3.57, "optB88-vdW": -3.51, "spread": "0.66 eV (16%)"}, "vibrations": "calculated", "desorption": {"log10_prefactor_per_second_at_250_C": 24.2, "log10_rate_constant_per_second": {"r²SCAN+rVV10": [-25.2, -15.7, -9.4], "rev-vdW-DF2": [-18.1, -10.0, -4.5], "optB88-vdW": [-17.4, -9.4, -4.1], "spread": [7.8, 6.3, 5.3]}}}, "fastest_reaction_by_r²SCAN+rVV10_at_250_C": {"equation": "Zr(NMe₂)₄ → C₈H₂₃N₄Zr* + H*, by C–H scission", "doubts": ["Some of these results are doubtful; see the notes after them."], "sort": "scission of one of its C–H bonds", "lengths_at_its_top_Å": {"C–H, parting": 1.48}, "bader_charge_of_the_gas's_atoms_at_its_end_e": -1.43, "barrier_eV": {"r²SCAN+rVV10": 0.39, "rev-vdW-DF2": 0.37, "optB88-vdW": 0.43, "spread": "0.06 eV (15%)"}, "top_eV": {"r²SCAN+rVV10": -3.78, "rev-vdW-DF2": -3.21, "optB88-vdW": -3.09, "spread": "0.69 eV (18%)"}, "reaction_energy_eV": {"r²SCAN+rVV10": -5.18, "rev-vdW-DF2": -4.41, "optB88-vdW": -4.19, "spread": "0.99 eV (19%)"}, "vibrations": "calculated", "log10_prefactor_per_second_at_250_C": 13.2, "notes_on_the_results": {"doubts": ["Its reaction energy is that of a lower form of the product, to which no way was calculated."]}}, "log10_rate_of_the_fastest_reaction_per_site_per_second": {"r²SCAN+rVV10": [4.2, 4.1, 4.1], "rev-vdW-DF2": [4.2, 4.1, 4.1], "optB88-vdW": [4.2, 4.1, 4.1], "spread": [0.0, 0.0, 0.0]}, "other_reactions": [{"equation": "Zr(NMe₂)₄ → Zr(NMe₂)₃* + NMe₂*", "doubts": ["Some of these results are doubtful; see the notes after them."], "r²SCAN+rVV10": {"reaction_energy_eV": -4.42}, "notes_on_the_results": {"doubts": ["At 250 °C its product mostly falls back.", "One of its bonds parts where no saddle was located, so its saddle is that of another stage.", "On its path the molecule comes near its periodic image, so the values include that contact."]}}]}}, "inhibitor_on_the_clean_surfaces": {"W(110)": {"cell": "1.13 nm², 64 atoms before the gas, 3×3 k-points and 540 eV", "whole_molecule": {"held_by": "2 bonds between its O and the face's W and 6 bonds between its C and the face's W", "shortest_distances_Å": {"its O to the face's W": 2.01, "its C to the face's W": 2.2}, "its_most_stretched_bond": "C–O, by 11%", "bader_charge_of_the_bound_molecule_e": -1.36, "binding_energy_eV": {"r²SCAN+rVV10": -3.12, "rev-vdW-DF2": -2.61, "optB88-vdW": -2.42, "spread": "0.70 eV (22%)"}, "vibrations": "calculated", "desorption": {"log10_prefactor_per_second_at_250_C": 20.7, "log10_rate_constant_per_second": {"r²SCAN+rVV10": [-16.9, -9.7, -4.8], "rev-vdW-DF2": [-10.7, -4.7, -0.6], "optB88-vdW": [-8.5, -2.9, 0.9], "spread": [8.4, 6.8, 5.7]}}}, "fastest_reaction_by_r²SCAN+rVV10_at_250_C": {"equation": "Hacac → C₅H₇O₂* + H*, by C–H scission", "doubts": ["Some of these results are doubtful; see the notes after them."], "sort": "scission of one of its C–H bonds", "lengths_at_its_top_Å": {"C–H, parting": 1.46}, "bader_charge_of_the_gas's_atoms_at_its_end_e": -1.91, "barrier_eV": {"r²SCAN+rVV10": 0.19, "rev-vdW-DF2": 0.18, "optB88-vdW": 0.21, "spread": "0.03 eV (16%)"}, "vibrations": "calculated", "log10_prefactor_per_second_at_250_C": 13.2, "notes_on_the_results": {"doubts": ["Its reaction energy is that of a lower form of the product, to which no way was calculated."]}}, "log10_rate_of_the_fastest_reaction_per_site_per_second": {"r²SCAN+rVV10": [5.4, 5.4, 5.3], "rev-vdW-DF2": [5.4, 5.4, 5.3], "optB88-vdW": [5.4, 5.4, 5.3], "spread": [0.0, 0.0, 0.0]}, "other_reactions": [{"equation": "Hacac → acac* + H*, by O–H scission"}]}, "SiO₂": {"cell": "1.45 nm², 101 atoms before the gas, 1×1 k-points and 540 eV", "whole_molecule": {"held_by": "1 hydrogen bond between its O and the face's H", "shortest_distances_Å": {"its O to the face's H": 1.67}, "bader_charge_of_the_bound_molecule_e": 0.05, "binding_energy_eV": {"r²SCAN+rVV10": -1.15, "rev-vdW-DF2": -1.07, "optB88-vdW": -1.32, "HSE06-D3(BJ)": -1.18, "ωB97M-V": -1.15, "spread": "0.25 eV (22%)"}, "vibrations": "calculated", "desorption": {"log10_prefactor_per_second_at_250_C": 18.1, "log10_rate_constant_per_second": {"r²SCAN+rVV10": [5.5, 7.9, 9.5], "rev-vdW-DF2": [6.5, 8.7, 10.2], "optB88-vdW": [3.5, 6.3, 8.2], "HSE06-D3(BJ)": [5.1, 7.6, 9.3], "ωB97M-V": [5.5, 7.9, 9.6], "spread": [3.0, 2.4, 2.0]}}}, "fastest_reaction_by_r²SCAN+rVV10_at_250_C": {"equation": "OH* + Hacac → acac* + H₂O", "doubts": ["Some of these results are doubtful; see the notes after them."], "sort": "condensation of its O–H with the face's O–H group", "lengths_at_its_top_Å": {"O–H, parting": 1.37, "Si–O, parting": 1.82, "H–O, forming": 1.07, "Si–O, forming": 1.77}, "barrier_eV": {"r²SCAN+rVV10": 1.35, "rev-vdW-DF2": 1.36, "optB88-vdW": 1.5, "HSE06-D3(BJ)": 1.45, "ωB97M-V": 1.43, "spread": "0.15 eV (11%)"}, "desorption_barrier_of_the_by_product_eV": {"r²SCAN+rVV10": 0.53, "rev-vdW-DF2": 0.36, "optB88-vdW": 0.45, "HSE06-D3(BJ)": 0.33, "ωB97M-V": 0.49, "spread": "0.20 eV (38%)"}, "vibrations": "calculated", "log10_prefactor_per_second_at_250_C": 11.8, "notes_on_the_results": {"doubts": ["A stretch of its way has no located saddle, and a higher one may lie there."]}}, "log10_rate_of_the_fastest_reaction_per_site_per_second": {"r²SCAN+rVV10": [-4.3, -3.6, -3.2], "rev-vdW-DF2": [-5.4, -4.6, -4.0], "optB88-vdW": [-4.3, -3.5, -3.0], "HSE06-D3(BJ)": [-4.3, -4.2, -3.7], "ωB97M-V": [-4.2, -4.0, -3.8], "spread": [1.2, 1.1, 1.0]}, "other_reactions": [{"equation": "Hacac → acac* + H*, by O–H scission, opening one of the face's Si–O bonds", "notes_on_the_results": {"doubts": ["At 250 °C its product mostly falls back."]}}]}}, "inhibitor_layers": {"W(110)": {"form": "a layer of C₅H₇O₂ from Hacac, held by C–W and O–W bonds (Hacac → C₅H₇O₂* + ½ H₂)", "molecules_in_the_cell": 4, "molecules_per_nm2": 2.7, "height_Å": 4.1, "bonds_to_the_face": {"C–W": {"for_each_molecule": 4.0, "mean_Å": 2.34}, "O–W": {"for_each_molecule": 4.5, "mean_Å": 2.16}}, "share_of_the_face_hidden_from_above": 0.91, "widest_opening_from_above_Å": 1.3, "widest_opening_with_one_missing_Å": 5.1, "energy_of_adding_the_first_eV": {"r²SCAN+rVV10": -3.42, "rev-vdW-DF2": -3.03, "optB88-vdW": -3.04, "spread": "0.39 eV (11%)"}, "loss_by_H₂O": {"equation": "C₅H₇O₂* + H₂O → Hacac + OH*", "doubts": ["Some of these results are doubtful; see the notes after them."], "top_eV": {"r²SCAN+rVV10": 0.13, "rev-vdW-DF2": 0.26, "optB88-vdW": 0.24, "spread": "0.13 eV (100%)"}, "note": "In r²SCAN+rVV10 its top is crossed far faster than this, and the rate is set by the escape of what leaves.", "reaction_energy_with_the_by_product_adsorbed_eV": {"r²SCAN+rVV10": 0.06, "rev-vdW-DF2": 0.15, "optB88-vdW": 0.13, "spread": "0.09 eV"}, "reaction_energy_with_the_by_product_in_the_gas_eV": {"r²SCAN+rVV10": 2.45, "rev-vdW-DF2": 2.14, "optB88-vdW": 2.11, "spread": "0.34 eV (14%)"}, "the_same_with_the_product_settled_to_a_lower_form_which_the_rates_do_not_use_eV": {"r²SCAN+rVV10": 1.88, "rev-vdW-DF2": 1.63, "optB88-vdW": 1.62, "spread": "0.26 eV (14%)"}, "vibrations": "calculated", "notes_on_the_results": {"doubts": ["The layer is crowded, in that its weakest molecule gains 0.5 eV less than a lone one in r²SCAN+rVV10. Any one molecule's loss can relieve that, so a fast loss may only thin the layer."]}}}, "SiO₂": {"doubts": ["Some of these results are doubtful; see the notes after them."], "molecules_in_the_cell": 1, "molecules_per_nm2": 0.7, "height_Å": 4.3, "bonds_to_the_face": {"O–Si": {"for_each_molecule": 2.0, "mean_Å": 1.82}}, "hydrogen_bonds": {"the face's O–H to its O": {"for_each_molecule": 1.0, "mean_Å": 1.97}}, "share_of_the_face_hidden_from_above": 0.24, "widest_opening_from_above_Å": 8.0, "face's_protons_left_in_the_cell": {"O–H": 7}, "energy_of_adding_the_first_eV": {"r²SCAN+rVV10": -1.19, "rev-vdW-DF2": -1.0, "optB88-vdW": -1.19, "HSE06-D3(BJ)": -1.16, "ωB97M-V": -1.25, "spread": "0.25 eV (21%)"}, "notes_on_the_results": {"doubts": ["By r²SCAN+rVV10 this form wouldn't be taken up in 100 s at 100 Pa and then stay for a second, between 100 and 300 °C, so the layer may not form.", "The layer that we call full hides 24% of the face, not counting the face's own groups, and has an opening 8.0 Å wide. One more molecule can be added, and only our criterion on its energy stops the layer there."]}}}, "precursor_on_a_full_layer": {"W(110)": {"cell": "1.48 nm², with 140 atoms in the slab and its layer, 2×2 k-points and a cutoff of 540 eV", "whole_molecule": {"held_by": "no bond or hydrogen bond, going by distances", "shortest_distances_Å": {"its Zr to an inhibitor's H": 3.18}, "height_of_its_Zr_above_the_undisturbed_layer's_highest_heavy_atom_Å": 3.6, "bader_charge_of_the_bound_molecule_e": 0.02, "binding_energy_eV": {"r²SCAN+rVV10": -0.79, "rev-vdW-DF2": -0.65, "optB88-vdW": -0.94, "spread": "0.29 eV (37%)"}, "vibrations": "estimated", "desorption": {"log10_prefactor_per_second_at_250_C": 19.0, "log10_rate_constant_per_second": {"r²SCAN+rVV10": [10.9, 12.5, "at once"], "rev-vdW-DF2": [12.6, "at once", "at once"], "optB88-vdW": [9.1, 11.0, 12.3], "spread": [3.5, null, null]}}}, "fastest_reaction_by_r²SCAN+rVV10_at_250_C": {"equation": "Zr(NMe₂)₄ → C₈H₂₃N₄Zr* + H*, by C–H scission", "doubts": ["Some of these results are doubtful; see the notes after them."], "sort": "scission of one of its C–H bonds", "lengths_at_its_top_Å": {"C–H, parting": 1.9}, "barrier_eV": {"r²SCAN+rVV10": 2.03, "rev-vdW-DF2": 2.0, "optB88-vdW": 2.01, "spread": "0.03 eV (1%)"}, "top_eV": {"r²SCAN+rVV10": 1.25, "rev-vdW-DF2": 1.35, "optB88-vdW": 1.06, "spread": "0.29 eV (23%)"}, "vibrations": "estimated", "log10_prefactor_per_second_at_250_C": 10.8, "notes_on_the_results": {"doubts": ["By r²SCAN+rVV10 at 250 °C its H could return within a second, so its rate holds only if that H is carried off.", "Its saddle wasn't followed down to the reactants and the products.", "Its product has a ZrC₈H₂₃N₄ with no bond to the face or the layer. Whether that would stay wasn't calculated."]}}, "log10_rate_of_the_fastest_reaction_per_site_per_second": {"r²SCAN+rVV10": [-17.9, -15.3, -13.5], "rev-vdW-DF2": [-19.2, -16.4, -14.4], "optB88-vdW": [-15.7, -13.6, -12.1], "spread": [3.5, 2.8, 2.3]}, "other_reactions": [{"equation": "[C₅H₇O₂]* + Zr(NMe₂)₄ → NMe₂* + [C₅H₇O₂]Zr(NMe₂)₃*, where the inhibitor's group is in square brackets", "doubts": ["Its way in between the inhibitors wasn't followed all the way from the gas, and may have a higher point."]}]}, "SiO₂": "It wasn't calculated, since this layer isn't shown to stay at any of these temperatures, by any of the methods."}, "precursor_on_a_layer_with_one_molecule_missing": {"W(110)": {"cell": "1.48 nm², with 126 atoms in the slab and its layer, 2×2 k-points and a cutoff of 540 eV", "not_searched": ["No further reaction was searched, since in the learned potential the precursor reacts freely with the face itself."], "whole_molecule": {"held_by": "bonding of its N to the face's W", "shortest_distances_Å": {"its N to the face's W": 2.38}, "height_of_its_Zr_above_the_undisturbed_layer's_highest_heavy_atom_Å": 1.4, "bader_charge_of_the_bound_molecule_e": -0.01, "binding_energy_eV": {"r²SCAN+rVV10": -0.91, "rev-vdW-DF2": -0.58, "optB88-vdW": -0.82, "spread": "0.33 eV (36%)"}, "vibrations": "estimated", "desorption": {"log10_rate_constant_per_second": {"r²SCAN+rVV10": [11.8, "at once", "at once"], "rev-vdW-DF2": ["at once", "at once", "at once"], "optB88-vdW": ["at once", "at once", "at once"]}}}, "fastest_reaction_by_r²SCAN+rVV10_at_250_C": {"equation": "Zr(NMe₂)₄ → C₈H₂₃N₄Zr* + H*, by C–H scission", "doubts": ["Some of these results are doubtful; see the notes after them."], "sort": "scission of one of its C–H bonds", "lengths_at_its_top_Å": {"C–H, parting": 1.42}, "barrier_eV": {"r²SCAN+rVV10": 0.28, "rev-vdW-DF2": 0.26, "optB88-vdW": 0.34, "spread": "0.08 eV (29%)"}, "top_eV": {"r²SCAN+rVV10": -0.63, "rev-vdW-DF2": -0.32, "optB88-vdW": -0.48, "spread": "0.31 eV (49%)"}, "reaction_energy_eV": {"r²SCAN+rVV10": -1.76, "rev-vdW-DF2": -1.34, "optB88-vdW": -1.51, "spread": "0.42 eV (24%)"}, "vibrations": "estimated", "log10_prefactor_per_second_at_250_C": 13.0, "notes_on_the_results": {"doubts": ["By r²SCAN+rVV10 at 250 °C its H could return within a second, so its rate holds only if that H is carried off."]}}, "log10_rate_of_the_fastest_reaction_per_site_per_second": {"r²SCAN+rVV10": [2.5, 1.0, -0.1], "rev-vdW-DF2": [-1.2, -2.1, -2.6], "optB88-vdW": [0.7, -0.5, -1.3], "spread": [3.7, 3.1, 2.5]}}, "SiO₂": "It wasn't calculated, since this layer isn't shown to stay at any of these temperatures, by any of the methods."}, "comparison": {"about": "These are calculated steps on ideal slabs, and no forecast of whether or where a film grows, even where the methods agree. A rule that we built on such steps called 22 of 50 published cases of selective deposition rightly (44%), where always saying “no selectivity” gets 25. What follows comes from the same states as the rates above. The precursor's uptake is how often an empty site gains it for at least a second. Where the bound molecule stays that long, every collision is assumed to count, less any that a calculated saddle before that state turns back. Otherwise it's the collisions times the chance of its likeliest reaction that leaves its central atom there. It has a range where a product can fall back or carry that atom off, or where the whole molecule, if it ignored its neighbours, would fill most sites but leaves within a second, as the further step that uses that state up takes a second or no time. Where r²SCAN+rVV10 has a by-product leave within that second, its calculated exit is the further step, and gives no range. By our own criterion the inhibitor stays where a lone molecule takes the layer's form within 100 s at 100 Pa, and then can't return to the gas within a second. A form that loses an H to a metal, or an acidic one to a bare metallic nitride's N or a metal's adsorbed O (whose hop to the metal is assumed), stays instead unless it's over 0.2 eV uphill in free energy, with that H adsorbed or gone as H₂ at 0.1 Pa, and always where we lack the H's energy. The layer is then taken to be complete, unless heat removes one of its molecules, or takes one over the top of a scission on a metal (other than a β hydrogen's), within a second, which may only thin it, and the precursor then has no rate. Nor has it where a form that wouldn't last crosses such a top, or loses one of two fragments other than H, sooner than it returns to the gas. Otherwise, where no form stays the surface is taken to be clean, though a few molecules may still break there, and where only another form does, whose layer wasn't calculated, the precursor has no rate. A layer is full by our own cut-off on what a further molecule gains, and a missing molecule's site is as it was before the inhibitor came. Further bonds, cross-links and reactions of a molecule's leftover ligands are left out, and only a few sorts of loss were searched. A form that has given off a by-product is assumed not to return, though on a hydroxylated oxide it might, by taking a neighbouring OH's proton.", "the_inhibitor's_fate": {"W(110)": {"note": "These leave out its decomposition, which has no calculated rate.", "r²SCAN+rVV10": ["stays unless it decomposes", "stays unless it decomposes", "stays unless it decomposes"], "rev-vdW-DF2": ["stays unless it decomposes", "stays unless it decomposes", "stays unless it decomposes"], "optB88-vdW": ["stays unless it decomposes", "stays unless it decomposes", "stays unless it decomposes"]}, "SiO₂": {"r²SCAN+rVV10": ["reacts too slowly to stay", "doesn't stay", "doesn't stay"], "rev-vdW-DF2": ["reacts too slowly to stay", "doesn't stay", "doesn't stay"], "optB88-vdW": ["reacts too slowly to stay", "doesn't stay", "doesn't stay"], "HSE06-D3(BJ)": ["reacts too slowly to stay", "doesn't stay", "doesn't stay"], "ωB97M-V": ["reacts too slowly to stay", "reacts too slowly to stay", "doesn't stay"]}}, "log10_of_the_precursor's_uptake_on_W(110)_over_that_on_SiO₂": {"without the inhibitor": {"r²SCAN+rVV10": [0.0, 0.0, 0.0], "rev-vdW-DF2": [0.0, 0.0, 0.0], "optB88-vdW": [0.0, 0.0, 0.0], "spread": [0.0, 0.0, 0.0]}}, "at_250_C": {"the inhibitor": "By r²SCAN+rVV10, on W(110) the inhibitor stays unless it decomposes, and on SiO₂ it doesn't stay. On W(110) the layer's form comes from scission of its O–H bond, but a lone molecule mostly reacts by scission of one of its C–H bonds, from which no way to that form was calculated. On W(110) no rate is given for the layer's loss by heat. On SiO₂ the inhibitor would react in about 10^3.6 s, so a longer dose or a slightly lower barrier would leave some of it.", "without the inhibitor": "By r²SCAN+rVV10, on W(110) the precursor binds by 4.2 eV and stays, and is assumed to be taken up at every collision, which is an upper limit, as any barrier on its way in is left out. On SiO₂ the precursor is taken up by reacting (O–H* + Zr(NMe₂)₄ → O–Zr(NMe₂)₃* + HNMe₂, with further changes of bonds), at about 10^4 s⁻¹. On SiO₂ DFT didn't search for a barrier on the way to that path's start, so the rate may be too high. Its calculated uptake is within tenfold on the two by all 3 methods. It's over 1 s⁻¹ on both by all 3 methods."}}, "run_times": {"about": "Measured hours of all the calculations that this pair draws on, most of which other records share. A card is a GPU.", "programs": ["dft", "dft", "PET-MAD-S 1.6.0", "simple-dftd3 1.7"], "r²SCAN+rVV10": {"core_hours": 1387.22}, "rev-vdW-DF2": {"core_hours": 126.3}, "optB88-vdW": {"core_hours": 152.99}, "HSE06-D3(BJ)": {"core_hours": 6.42, "card_hours": 0.06}, "ωB97M-V": {"core_hours": 11.56, "card_hours": 0.12}, "searches, and other runs": {"core_hours": 534.84, "card_hours": 0.29}}}